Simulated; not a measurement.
{"formula": "Ta2Ru5Ge", "space_group": "Pbam", "property": "relaxed structure and formation energy", "method": {"name": "r²SCAN", "program": "dft", "known_error": "On alloys and other crystals with few anions or none in our tests, it missed measured formation enthalpies by 0.05 eV per atom and volumes by 1.5% on average. Its competing phases and elements may have used any of our builds. Put on one zero, their energies agreed within 0.13 meV per atom in nine of ten, but about one magnetic run in fifty ended in another state."}, "notes": ["The values with spin–orbit coupling rest on a further run, with no atom moved. All the others leave it out.", "The hull is built from a list of measured and predicted phases of these elements, in the same method. Most of those were relaxed by a learned potential and then loosely by DFT, which in a few left the potential's cell as it was.", "In our tests the cohesive energies of 22 transition metals missed by 0.4 eV per atom on average, and a compound carries its elements' errors in proportion.", "The states at the Fermi level are averaged over about 0.1 eV.", "A label such as Ru1 counts that element's sites, in the structure's order.", "The formation energy is relative to bcc Ta, hcp Ru and diamond Ge.", "Our list of phases has no other structure of this formula, so none was compared."], "structure": {"cell": {"a": 5.392, "b": 10.498, "c": 4.103}, "sites": [["Ta", "4g", 0.1658, 0.14, 0], ["Ru", "2b", 0, 0, 0.5], ["Ru", "4g", 0.1805, 0.3911, 0], ["Ru", "4h", 0.0922, 0.7443, 0.5], ["Ge", "2d", 0, 0.5, 0.5]], "relaxed_in": "r²SCAN", "before_relaxation": {"source": "a calculated one from the Alexandria database", "space_group": "Pbam", "cell": {"a": 5.444, "b": 10.658, "c": 4.106}, "sites": [["Ta", "4g", 0.1695, 0.1407, 0], ["Ru", "2b", 0, 0, 0.5], ["Ru", "4g", 0.1837, 0.3912, 0], ["Ru", "4h", 0.0834, 0.7476, 0.5], ["Ge", "2d", 0, 0.5, 0.5]]}}, "values": {"formation_energy_eV_per_atom": -0.403, "energy_above_hull_meV_per_atom": 0, "cohesive_energy_eV_per_atom": 6.81, "band_gap_eV": 0.0, "states_at_fermi_level_per_eV_per_atom": 0.53, "unenhanced_sommerfeld_coefficient_mJ_per_K2_per_mol_of_atoms": 1.25, "density_g_per_cm3": 13.44, "volume_Å3_per_atom": 14.52, "magnetic_order": "none", "formation_energy_with_spin_orbit_eV_per_atom": -0.405, "band_gap_with_spin_orbit_eV": 0.0, "states_at_fermi_level_with_spin_orbit_per_eV_per_atom": 0.54, "dimensions_of_bonding": 3, "is_polar": false, "nearest_neighbours_Å": {"Ru–Ge": 2.54, "Ta–Ru": 2.64}, "neighbours": {"Ta": "10 Ru at 2.64 to 2.79 Å and 2 Ge at 3.10 Å", "Ru1": "4 Ta at 2.68 Å, 2 Ge at 2.70 Å and 6 Ru (2 at 2.73 and 4 at 2.91 Å) [cuboctahedron]", "Ru2": "2 Ge at 2.54 Å, 4 Ta (2 at 2.64, 1 at 2.74 and 1 at 2.79 Å) and 7 Ru at 2.84 to 3.00 Å", "Ru3": "1 Ge at 2.61 Å, 4 Ta (2 at 2.67 and 2 at 2.76 Å) and 7 Ru at 2.70 to 2.90 Å [cuboctahedron]", "Ge": "8 Ru (4 at 2.54, 2 at 2.61 and 2 at 2.70 Å) and 4 Ta at 3.10 Å"}, "shortest_distances_of_other_pairs_Å": {"Ta–Ta": 3.44}, "lowest_mixture_of_other_formulas": [{"formula": "Ta2Ru3Ge2", "space_group": "R3m", "share_of_atoms": 0.438, "formation_energy_eV_per_atom": -0.469, "structure_is_from": "OQMD"}, {"formula": "Ta3Ru5", "space_group": "Pbam", "share_of_atoms": 0.333, "formation_energy_eV_per_atom": -0.401, "structure_is_by_analogy": true}, {"formula": "Ru", "share_of_atoms": 0.229}], "energy_above_that_mixture_meV_per_atom": -64}, "notes_on_the_results": {"notes": ["DFT reaches this structure both by itself and after a learned potential has taken the relaxation's first steps. No distortion of lower symmetry was looked for, except any that an order of spins or orbitals brings, so the crystal may be unstable against one.", "No lower state came from starting with parallel or opposed spins."]}, "run_times": {"relaxation_and_ground_state": ["The learned potential PET-MAD, first guess at the structure, which DFT may not use (16 atoms): 12 s on 4 vCPUs (AMD EPYC).", "r²SCAN single point, 4 runs (16 atoms): from 21 s (160 k-points, light settings) to 29 s (48 k-points, spin-polarised) on 4 vCPUs (Intel Xeon), summing to 1.7 min.", "r²SCAN single point, 10 runs: from 7 s (16 atoms, 140 k-points, spin-polarised, light settings) to 49 s (32 atoms, 80 k-points, spin-polarised, light settings) on 16 vCPUs, summing to 2.9 min.", "r²SCAN relaxation, 2 runs (16 atoms): 13 s (60 k-points, 5 steps) and 15 s (168 k-points, 7 steps) on 16 vCPUs.", "r²SCAN single point with band energies (16 atoms, 192 k-points, bands at 183 k-points): 15 s on 16 vCPUs (Intel Xeon).", "r²SCAN single point with density of states (16 atoms, 108 k-points, 864-point k-mesh for the density of states): 17 s on 16 vCPUs (Intel Xeon).", "r²SCAN+SOC single point with density of states (16 atoms, 108 k-points, 864-point k-mesh for the density of states): 85 s on 16 vCPUs (Intel Xeon).", "Together these used 93 vCPU-minutes."]}}